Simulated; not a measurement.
{"step": "Mo(CH2CHCH2)(Cp)* → Mo(CH2CHCH2)* + (Cp)*", "abbreviations": {"Cp": "cyclopentadienyl, C5H5"}, "face": "Mo(111)", "about": "Part of a network of reactions for the thermal atomic layer deposition of Mo on itself. The slab was cut from the crystal at rev-vdW-DF2's lattice (a = 3.149 Å), and is 9.7 Å thick, with its lowest 50% of atoms held. In rev-vdW-DF2 its surface energy is 8% above that of the lowest face that was tried, (110). In rev-vdW-DF2's tests of this slab with Cl, CO and an adatom, a finer k-mesh than the energies' moved an energy of adsorption by up to 0.03 eV (1.5%), a wider cell (where the site was the same) by 0.010 eV (0.6%), and more held layers by 0.06 eV (3.7%), where the percentages are of those energies' mean size.", "method": "Plane-wave PAW DFT in our DFT code. rev-vdW-DF2 made the structures and vibrations, from starts that learned potentials proposed, and r²SCAN+rVV10, optB88-vdW and RPBE are single points on those structures. optB88-vdW is close kin to rev-vdW-DF2, so their agreement shows little, and RPBE has no dispersion, so it binds large fragments too weakly. A star marks what is adsorbed. Each fragment is alone in its cell on a clean face, where a film that grows is crowded and rough. Energies are electronic, with no zero-point energy unless they say so. The slab is Mo84, with its lowest 42 atoms held, in a cell of 1.20 nm² by 27.5 Å, with a dipole correction. Its k-mesh is 2×2 shifted for structures and 3×3 shifted for energies, which are extrapolated from a Gaussian smearing of 0.2 eV. Each energy had a search for lower electronic states. rev-vdW-DF2's also tested for a magnet, and the other methods have spin only where it found one. Wavenumbers are with the slab held still, so by the reduced mass the stretch of a bond to one of its atoms is too low, by up to about half where that atom is much the lighter. Reactants and products are each at their lowest found, and apart, from runs that aren't among those timed here. Atoms count as bonded within 1.22 times the sum of their covalent radii plus 0.1 Å, and hollows of different stacking aren't told apart.", "search": "The learned potential PET-MAD began 32 scans, and refined the lowest. Another learned potential climbed from 32 copies of the lowest tops. DFT tried 1 of the lowest paths, and a lower one may exist. Moves between sites and conformers are taken to be faster than the step. One calculator jumped between all these structures, which is the likely cause of any warning on its trajectory's energy.", "known_errors": ["Against 15 barriers of small molecules on Ru, Rh, Ir and NiAl, derived from measurements (three are those of functionals that match molecular beams, one of them RPBE), the mean absolute error was 0.41 eV (46% of the mean size) in rev-vdW-DF2, 0.50 (55%) in r²SCAN+rVV10, 0.35 (39%) in optB88-vdW and 0.16 (18%) in RPBE. On average rev-vdW-DF2 put the 7 from the gas 0.56 eV (77%) too low, the 5 splittings on the surface 0.29 eV (31%) too low and the 3 recombinations 0.28 eV (22%) too high. In rev-vdW-DF2, 29 differences between them of over 0.2 eV (0.87 on average) were 58% off, and 86% had the right sign. So rev-vdW-DF2 missed our pass mark (0.2 eV and 25%, with differences under 50% off and 85% right in sign). RPBE met it. Trends between faces are barely tested. No measured case had a halogen, a precursor or a large ligand, or was on Mo or a silicide.", "In all 26 whole reactions that were checked against tabulated enthalpies (of metal halides, carbonyls and RuO₄), all four methods put the way from the gaseous precursor to the film too far uphill, by a mean 1.6 to 1.9 eV a molecule (47% to 57% of the mean size). Their spread doesn't show this error, and how it's shared among the steps is unknown.", "A random 162 steps were searched again on PET-MAD alone, about three times as hard and from another seed. In rev-vdW-DF2 its top was over 0.1 eV lower (about 14% of a typical barrier) in 24, and that much higher in 11. Only 10 of the lower ones were converged saddles that lead to the products, and those were at most 0.5 eV lower.", "As a test of the program alone, VASP made r²SCAN+rVV10 single points on the same structures for 1099 steps of smaller fragments without spin. Its barriers differed from our DFT code's by a mean 0.004 eV (0.6% of their mean size), and by at most 0.03."], "outcome": "The top is a saddle that was converged on DFT's forces, with a negative curvature along its mode. DFT relaxations from its two sides gave the structures before and after it. Those could stop at 0.05 eV/Å, so either may be a shelf and no true minimum. It's the highest point of a path of several stages, not all of which DFT followed. The reactants are still whole on both sides of this saddle, so it only changes how they're bound. A further search went on from there towards the products, and its top lies 0.53 eV lower in rev-vdW-DF2.", "reaction_energy_eV": {"rev-vdW-DF2": -0.23, "r²SCAN+rVV10": -0.21, "optB88-vdW": -0.33, "RPBE": -0.55, "range": "0.34 eV, 103% of their mean size (0.12 eV without RPBE)", "signs": "agree"}, "in_rev-vdW-DF2": {"apart": {"Mo(CH2CHCH2)(Cp)*": "Mo to 7 Mo; C to 1 Mo (×6); H to 1 Mo (×2); C to 2 Mo", "Mo(CH2CHCH2)*": "Mo to 7 Mo; C to 1 Mo (×2)", "(Cp)*": "C to 1 Mo (×5)"}, "along_the_path": {"before": {"eV_against_the_top_on_the_structures_mesh": -0.11, "parting_Mo1–C12_Å": 2.32, "bonded": "Mo to 7 Mo; C to 1 Mo (×2); H to 1 Mo (×3); C to 3 Mo"}, "top": {"eV_against_the_top_on_the_structures_mesh": 0.0, "parting_Mo1–C12_Å": 2.33, "bonded": "Mo to 7 Mo; C to 1 Mo (×2); H to 1 Mo (×3); C to 3 Mo"}, "after": {"eV_against_the_top_on_the_structures_mesh": -0.83, "parting_Mo1–C12_Å": 2.16, "bonded": "Mo to 7 Mo; C to 1 Mo (×3); H to 1 Mo (×4); C to 3 Mo; C to 2 Mo (×2)"}}, "at_the_top": {"bonds_to_the_slab_Å": {"Mo1–Mo(s)": [2.78, 2.78, 2.87, 2.94, 3.17, 3.19, 3.24], "C2–Mo(s)": [2.31], "H4–Mo(s)": [2.06], "C7–Mo(s)": [2.25, 2.57, 2.57], "H8–Mo(s)": [2.17], "H9–Mo(s)": [2.11], "C18–Mo(s)": [2.28]}, "own_bonds_Å": {"Mo1–C2": 2.3, "C2–H4": 1.15, "Mo1–C5": 2.29, "C2–C5": 1.45, "C5–C7": 1.49, "C7–H9": 1.16, "Mo1–C10": 2.48, "Mo1–C12": 2.33, "C10–C12": 1.41, "Mo1–C14": 2.38, "C12–C14": 1.43, "Mo1–C16": 2.67, "C14–C16": 1.43, "C10–C18": 1.44, "C16–C18": 1.44}, "bader_charge_e": -0.9, "bader_charges_e": {"Mo1": 0.61, "C2": -0.37, "C5": -0.15, "C7": -0.38, "C10": -0.12, "C12": -0.12, "C14": -0.14, "C16": -0.16, "C18": -0.24}, "work_function_eV": {"clean": 4.27, "with_it": 3.68}, "d_band_centre_of_the_bonded_atoms_when_clean_eV": -0.16, "largest_move_of_a_slab_atom_Å": 0.12, "structure_Å": "Mo1 0.00 0.00 1.26; C2 0.20 2.12 2.12; H3 -0.43 2.26 3.01; H4 0.31 3.12 1.58; C5 1.46 1.43 2.28; H6 1.73 1.07 3.29; C7 2.61 1.72 1.38; H8 3.40 0.91 1.51; H9 3.26 2.59 1.79; C10 -1.66 -0.61 2.99; H11 -2.53 0.02 3.16; C12 -0.36 -0.41 3.52; H13 -0.07 0.41 4.17; C14 0.48 -1.47 3.07; H15 1.52 -1.62 3.34; C16 -0.34 -2.41 2.37; H17 -0.04 -3.42 2.08; C18 -1.69 -1.90 2.35; H19 -2.59 -2.52 2.22; Mo(s) -0.03 -0.09 -1.52; Mo(s) -2.51 0.40 -0.67; Mo(s) 1.70 1.85 -0.67; Mo(s) 0.83 -2.48 -0.65; Mo(s) -1.75 -2.04 0.07; Mo(s) -0.90 2.36 0.10; Mo(s) 2.57 -0.51 0.10; Mo(s) 3.40 3.78 0.05"}}, "doubts": ["Some of these results are doubtful; see the notes after them."], "notes_on_the_results": {"doubts": ["Mo(CH2CHCH2)(Cp)* has a ring that lies on the slab, and holds its Mo by only one carbon, so it's well on the way to splitting."]}, "run_times": ["a search for a fragment's poses with the learned potential PET-MAD (103 atoms): 1,108 s on 16 vCPUs (AMD EPYC).", "a search for a step's saddles with the learned potential PET-MAD, 2 runs (103 atoms): 1,888 to 2,163 s each on 16 vCPUs (AMD EPYC, Intel Xeon).", "rev-vdW-DF2 search for a saddle and its ends in our DFT code, with the learned potential PET-MAD choosing the steps, 2 runs (103 atoms): 1,245 to 1,631 s each on 16 vCPUs (AMD EPYC, Intel Xeon).", "rev-vdW-DF2 relaxation of a slab in our DFT code (84 atoms): 71 s on 16 vCPUs (Intel Xeon).", "rev-vdW-DF2 single point on a slab in our DFT code, with a search for lower electronic states, 3 runs (84 to 103 atoms): 73 to 1,020 s each on 16 vCPUs (AMD EPYC, Intel Xeon).", "r²SCAN+rVV10 single point on a slab in our DFT code, with a search for lower electronic states, 2 runs (84 to 103 atoms): 220 to 398 s each on 16 vCPUs (AMD EPYC).", "optB88-vdW single point on a slab in our DFT code, with a search for lower electronic states, 2 runs (84 to 103 atoms): 70 to 103 s each on 16 vCPUs (AMD EPYC).", "RPBE single point on a slab in our DFT code, with a search for lower electronic states, 2 runs (84 to 103 atoms): 80 to 122 s each on 16 vCPUs (AMD EPYC, Intel Xeon).", "searches for saddles and their ends with a learned potential, and not DFT (103 atoms): 34 s on one shared H100.", "rev-vdW-DF2 force constants of an adsorbate by finite differences in our DFT code, 4 runs (103 atoms): 719 to 1,293 s each on 16 vCPUs (AMD EPYC, Intel Xeon)."]}